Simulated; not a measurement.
{"formula": "Si", "space_group": "Fd-3m", "property": "point defect", "of": {"defect": "Ge on Si's site"}, "method": {"name": "DD-RSH-CAM supercell at one k-point, with the atoms relaxed from where r²SCAN left them after a search in PBEsol, and corrected for its size, with r²SCAN's changes of energy in a larger supercell of 128 atoms", "program": "VASP 6.6.1, with our DFT code for the band gap and the permittivities, and pydefect 0.10.1 for the correction", "known_error": "This sort of defect wasn't checked systematically, but donors' levels deeper than 0.1 eV were 0.4 eV from measured ones on average, and anion vacancies' 0.2 eV; those tests had no larger supercell and no relaxation in the hybrid. This method failed a later check on impurities in Si. It missed 2 of 9 measured levels, and we allowed at most a fifth. With each missed one put at a band edge, it was off by 11% of the gap on average, and a guess of mid-gap by 25%. That leaves out 24 more, which it hadn't settled or hadn't been run for."}, "notes": ["VASP then relaxed the perfect cell and one of the defect's structures in DD-RSH-CAM, on the same lattice. The perfect cell's atoms hardly moved. The valence-band top is the perfect cell's highest level, moved by r²SCAN's step from its k-point to the true top, and the gap of 1.1 eV is DD-RSH-CAM's by our DFT code. DD-RSH-CAM's share of exact exchange falls from 100% at short range to 8% at long range, which is the inverse of the crystal's electronic permittivity, and is half way between at 0.4 Å.", "Only the nearest neighbours are listed, so longer bonds may be left out."], "values": {"host_band_gap_eV": 1.08, "stable_charges": [0], "transition_levels": []}, "structure": {"origin_choice": 2, "cell": {"a": 5.444}, "sites": [["Si", "8a", 0.125, 0.125, 0.125]], "relaxed_in": "r²SCAN", "starting_structure": "a measured one from the Crystallography Open Database"}, "ground_state": {"method": "r²SCAN", "program": "our DFT code", "energy_above_hull_meV_per_atom": 0, "magnetic_order": "none"}, "notes_on_the_results": {"notes": ["Charges from +2 to −2 were calculated, in a supercell of 54 atoms whose images lie 11.5 Å apart. There, at one mean-value k-point, away from Γ, VASP relaxed 13 defect structures with PBEsol, and then, with r²SCAN, the best at each charge that the defect held. A relaxation stops, often at its first step in the second functional, once it is predicted to gain under 4 meV more in the first or 8 meV in the second, and that gain is counted. One that runs out of steps may have up to 50 meV left. The size correction (after Kumagai and Oba) uses a static permittivity of 11.7.", "With r²SCAN, VASP also relaxed the states that are stable or nearly so in a larger supercell, of 128 atoms whose images lie 15.4 Å apart, and corrected them likewise. That changed their energies by 0.00 eV at 0. DD-RSH-CAM wasn't run in that cell, and its energies at those charges are given the same changes.", "The defect is neutral at every Fermi level, with no level found in the gap. No positive state was found to be stable in the gap. No negative state was found to be stable in the gap.", "Counting from the valence-band top, the study from r²SCAN's energies, in HSE06's gap of 1.1 eV, has no level in the gap.", "At a charge of 0, it has 4 Si at 2.39 Å, where Si had 4 Si at 2.36 Å.", "The defect's own relaxation in DD-RSH-CAM gained 0.00 eV at 0.", "The remaining notes are on the crystal's structure and ground state.", "At its size, the gap in r²SCAN is typically 20 to 40% too narrow, by our tests, and can be under half the real one."]}, "run_times": {"this_property": ["Our DFT code, r²SCAN DFPT permittivity and Born charges with their ground state (2 atoms, 7×7×7 k-mesh, 12×12×12 k-mesh for the density and further k-points of its own for the field's response): 10 s on 4 vCPUs (Intel Xeon).", "Our DFT code, RPA@r²SCAN dielectric matrix at one q-point with its ground state (2 atoms, 2×2×2 k-mesh, 362 empty bands, 150 eV screening cutoff): 2 s on 4 vCPUs (Intel Xeon).", "Our DFT code, DD-RSH-CAM single point (2 atoms, 7×7×7 k-mesh): 3 s on 16 vCPUs (Intel Xeon).", "Our DFT code, DD-RSH-CAM's screened stand-in single point with band energies (2 atoms, 7×7×7 k-mesh, bands at 3 k-points): 5 s on 16 vCPUs (Intel Xeon).", "Our DFT code, r²SCAN single point (2 atoms, 6×6×6 k-mesh): 5 s on 4 vCPUs (Intel Xeon).", "Our DFT code, HSE06 single point with band energies (2 atoms, 7×7×7 k-mesh, bands at 3 k-points): 4 s on 16 vCPUs (Intel Xeon).", "Our DFT code, r²SCAN single point with band energies (2 atoms, 432 k-points, bands at 4 k-points): 5 s on 4 vCPUs (Intel Xeon).", "Our DFT code, r²SCAN DFPT Γ-point phonons, permittivity and Born charges with their ground state (2 atoms, 7×7×7 k-mesh, 12×12×12 k-mesh for the density and further k-points of its own for the field's response): 14 s on 4 vCPUs (Intel Xeon).", "pydefect, finite-size charge corrections, 12 runs: 2 to 3 s each on 4 vCPUs (AMD EPYC), summing to 29 s.", "Its runs, timed or not, include those on the perfect crystal, and the semilocal search for the defect's structures."]}}